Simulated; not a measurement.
{"material": "amorphous Ge₃₄Si₁₀Se₃₉.₂Te₁₆.₈", "family": "chalcogenide glasses", "design": {"Ge": 34, "As": 0, "Sb": 0, "Si": 10, "Ga": 0, "chalcogens": {"Se": 70, "Te": 30}}, "nominal_atomic_percent": {"Ge": 34, "Si": 10, "Se": 39.2, "Te": 16.8}, "method": "A learned potential (a NEP fitted to r²SCAN-D3) cooled 16 melts of about 400 atoms from 1400 K at 0.5 K/ps in LAMMPS. The melts were cooled under 0.1 GPa, which was then released. The densities and neighbours are the potential's, at 300 K, over the 16 that stayed amorphous. The mean coordination counts an atom's neighbours, which lie within 1.18 times the sum of the covalent radii. The neighbours are counted in the same way. The rest are means over small cells, which the potential quenched faster. r²SCAN-D3 in the DFT code relaxed the atoms without spin, in a cell whose volume the potential had set, and HSE06 was run on the result. A gap lies between a cell's highest filled and lowest empty levels at Γ. The gap without tail states leaves about four orbitals per hundred atoms out of each band. The formation energy is from the elements' crystals, with no correction. The quench is many orders of magnitude faster than any real melt's, and the glass has no hydrogen or pores, so a deposited film may be denser or lighter. This composition may crystallise or unmix when it is really melted. In tests r²SCAN-D3 lowered the potential's resting cells by 20 to 75 meV/atom, so the potential's structures are approximate.", "check_against_measurements": {"summary": "This method's density was compared with 44 bulk chalcogenide glasses. It was 5% low on average and 12% low at worst, and a change between any two was off by 4.4% (root mean square). Between like glasses of one series it did no better than keeping the volume of an atom constant. The error follows the composition, for a reason that is unchecked. Ge–As–Se glasses with at most 25% Ge and at least 60% Se were 6 to 10% too light and GeS₂ 12%, while selenides with 33 to 40% Ge were within 2%, glasses with Ga within about 3%, and tellurides 0 to 5% too light. The number density is the same quantity over the known mean mass, so it has the same errors. No deposited film was compared, and nor was any gap, formation energy or coordination number.", "properties": {"density": {"bar": "met", "least_change_taken_as_resolved": "13%"}, "number density": {"bar": "met", "least_change_taken_as_resolved": "13%"}}}, "density_g_per_cm3": {"mean": 4.463, "standard_error": 0.008}, "atoms_per_nm3": {"mean": 33.642, "standard_error": 0.065}, "mean_coordination": {"mean": 2.897, "standard_error": 0.005}, "formation_energy_ev_per_atom": {"mean": -0.141, "standard_error": 0.004}, "r2scan_gap_ev": {"mean": 0.517, "standard_error": 0.105}, "r2scan_gap_without_tail_states_ev": {"mean": 1.416, "standard_error": 0.029}, "hse06_gap_ev": {"mean": 0.748, "standard_error": 0.142}, "hse06_gap_without_tail_states_ev": {"mean": 1.785, "standard_error": 0.034}, "each_glass_density_g_per_cm3": [4.462, 4.432, 4.471, 4.495, 4.452, 4.45, 4.402, 4.487, 4.464, 4.427, 4.447, 4.528, 4.483, 4.501, 4.492, 4.418], "neighbours": {"Ge": {"Ge": {"number": 0.894, "distance_angstrom": 2.566}, "Si": {"number": 0.025, "distance_angstrom": 2.441}, "Se": {"number": 1.55, "distance_angstrom": 2.508}, "Te": {"number": 1.088, "distance_angstrom": 2.733}}, "Si": {"Ge": {"number": 0.084, "distance_angstrom": 2.441}, "Si": {"number": 0.025, "distance_angstrom": 2.347}, "Se": {"number": 3.428, "distance_angstrom": 2.295}, "Te": {"number": 0.463, "distance_angstrom": 2.539}}, "Se": {"Ge": {"number": 1.344, "distance_angstrom": 2.508}, "Si": {"number": 0.874, "distance_angstrom": 2.295}}, "Te": {"Ge": {"number": 2.202, "distance_angstrom": 2.733}, "Si": {"number": 0.275, "distance_angstrom": 2.539}, "Te": {"number": 0.009, "distance_angstrom": 2.902}}}, "small_cells": {"asked": 6, "relaxed": 6, "with_hse06": 6, "whose_relaxation_ended_early": 0, "with_crystalline_order": 0}, "run_times": ["a learned potential's quench at 0.5 K/ps in LAMMPS, 4 melts to a run, 4 runs (399 to 400 atoms): 4,878 to 6,644 s each on 4 vCPUs (AMD EPYC, Intel Xeon).", "a learned potential's quench of 6 small cells in LAMMPS (79 atoms): 199 s on 4 vCPUs (AMD EPYC).", "r²SCAN-D3 relaxation, 6 runs (79 to 82 atoms): 80 to 179 s each on 16 vCPUs (AMD EPYC, Intel Xeon).", "r²SCAN-D3 single point, 6 runs (79 to 82 atoms): 8 to 17 s each on 16 vCPUs (AMD EPYC, Intel Xeon).", "HSE06 single point, 6 runs (79 to 82 atoms): 24 to 44 s each on 16 vCPUs (AMD EPYC)."]}